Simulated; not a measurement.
{"formula": "TaO2", "space_group": "P4_2/mnm", "property": "electron–phonon coupling and superconductivity", "method": {"name": "An attempt at harmonic phonons and their coupling to the electrons by linear response in PBEsol, with spin–orbit coupling, and then at the isotropic Eliashberg equations, with an assumed μ* of 0.13, the conventional value (arXiv:cond-mat/9604124), which we take at the phonons' root mean square energy", "program": "dft"}, "notes": ["The second relaxation has no spin–orbit coupling.", "It's in PBEsol since the DFT code's linear response in r²SCAN doesn't take spin–orbit coupling.", "The remaining notes are on the crystal's structure and ground state.", "A real form can lie above another if it is made at high pressure or temperature. DFT can also misrank two forms, as r²SCAN puts rutile above anatase, and hcp Co above bcc."], "caution": "Some of these results are doubtful; see the notes after them.", "structure": {"cell": {"a": 4.964, "c": 2.852}, "sites": [["Ta", "2a", 0, 0, 0], ["O", "4f", 0.285, 0.285, 0]], "relaxed_in": "r²SCAN", "starting_structure": "a calculated one from the Materials Project"}, "values": {"electron_phonon_coupling_lambda": null, "superconducting_temperature_K": null}, "ground_state": {"method": "r²SCAN", "program": "dft", "energy_above_hull_meV_per_atom": 84, "magnetic_order": "none"}, "notes_on_the_results": {"notes": ["No value is given. In PBEsol it has an imaginary harmonic phonon, of 7.2i meV at q = (0, 0, 0.4) in the reciprocal axes of the cell that is given. The crystal may distort, or be held by its atoms' own motion, or the functional may be wrong. In that phonon, Ta has 58% of the atoms' mean square displacement and O 42%. That displacement is 78% along c and 22% in the plane of a and b. Of the mean square motion between Ta and its nearest neighbours (O), 17% is along the bonds and the rest across them. The run stops at the first phonon past about 2.5i meV, so any that it hadn't reached may be more strongly imaginary. There were 2 runs, in which the phonons' mesh, the k-points and the Fermi surface's mesh stood for supercells of the following widths. At 11, 34 and 80 Å, some phonons came out imaginary between the calculated wavevectors, and λ was 2.10. The run at 14, 29 and 114 Å gave this result. The last run that gave numbers is the one at 11, 34 and 80 Å.", "The run's numbers follow all the same. They may be far off.", "The DFT code relaxed the crystal again in PBEsol, where its volume is 0.6% smaller. Linear response gave its harmonic phonons and their coupling to the electrons, with spin–orbit coupling, on a mesh that stands for a supercell 11 Å wide. The electrons' smearing of 0.4 eV, with which the phonons were calculated, can hide a weak charge-density wave.", "Coupling: λ = 2.10, with 0.41 states per eV per atom at PBEsol's Fermi level. The phonons that couple have a logarithmic mean of 13.7 meV and a root mean square of 25.4 meV, so λ⟨ω²⟩ = 1358 meV². That product goes inversely as the mass of the atoms that move, so it weighs light atoms most, and compares the strength of scattering only between crystals of like masses. The highest phonon is 85.1 meV.", "Phonons under 11.6 meV give half of λ. By wavevector, the 22% of the zone that couples most strongly gives half. The three lowest of the 18 branches give 58%. By the atoms that move, Ta gives 1.24 and O gives 0.86.", "Transition: the isotropic Eliashberg equations give 27.1 K with an assumed repulsion of μ* = 0.13 at the phonons' root mean square energy, 30.6 K with 0.10 and 23.8 K with 0.16. McMillan's formula gives 22.1 K, and Allen and Dynes's 27.1 K.", "The anisotropic equations, which let the gap vary over the Fermi surface as it can in a clean crystal, and follow the density of states away from the Fermi level, give 28.7 K. At a quarter of that temperature, the middle 90% of the states at the Fermi level have gaps of 4.04 to 7.33 meV, a spread of 60% of their mean.", "The coupling makes the electrons 1 + λ = 3.10 times as heavy, and with that their heat capacity over the temperature is γ = 8.90 mJ/(mol K²) per formula unit. The bands alone give a plasma energy of E = 4.9 eV and a Fermi speed of v = 0.51 × 10⁶ m/s, in the mean over directions. Without defects, the London penetration depth is then ħc√(1 + λ)/E = 71 nm. Mitrović's fit gives a superconducting gap of Δ = 5.72 meV for the isotropic transition, and so a coherence length of ħv/(πΔ(1 + λ)) = 6.05 nm.", "With an eighth of the points on the mesh for the Fermi surface, λ comes out within 1%, and the transition 0.2 K higher. The full mesh's density of states is within 3% of the converged one. These numbers are from the run at 11, 34 and 80 Å. The usual correction of the interpolated phonons, from the Fermi surface's mesh, couldn't be had, so they are interpolated plainly, which can put λ a fifth or more off.", "Its λ is over 1.3, and one so large is often overstated. In our test, three compounds with one got about two to three times the λ that measurements give.", "The remaining notes are on the crystal's structure and ground state.", "Another structure of this formula, in space group I4_1/a, lies 45 meV per atom below the crystal."], "on_the_method": {"known_error": "In our tests on 11 heavy superconductors it gave 0.4 to 3.4 times the measured transition temperatures, and typically 0.8 times. Those runs had passed the checks that this one failed."}}, "run_times": {"this_property": ["PBEsol single point, 2 runs (6 atoms): 4 s (128 k-points) and 6 s (1,176 k-points) on 4 vCPUs (AMD EPYC).", "PBEsol relaxation (6 atoms, 512 k-points, 5 steps): 8 s on 4 vCPUs (AMD EPYC).", "PBEsol+SOC DFPT electron–phonon coupling with its ground state, Boltzmann resistivity and Eliashberg equations (6 atoms, 432 k-points, 16-point q-mesh, 5,488-point fine k- and q-mesh): 26 min on 60 vCPUs (Intel Xeon).", "PBEsol+SOC DFPT electron–phonon coupling with its ground state, Boltzmann resistivity and Eliashberg equations, stopped early after an imaginary phonon (6 atoms, 360 k-points, 45-point q-mesh): 12 min on 60 vCPUs (Intel Xeon).", "Together these used 38 vCPU-hours."]}}